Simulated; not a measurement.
{"formula": "Cu2CdGeSe2S2", "space_group": "Fmm2", "property": "second-order optical susceptibility", "method": {"name": "r²SCAN perturbation theory to third order, for the electrons at low frequency with the ions held", "program": "The DFT code, with our own scripts for the figures over directions", "known_error": "The error of these figures isn't known, since our tests against measurement counted no such run."}, "notes": ["The response has local fields but no excitons, and keeps r²SCAN's own gap, which is about 0.5 eV on its k-mesh, though a mesh can miss the band edges.", "Copper's filled 3d levels lie too high in r²SCAN, which often makes the gap far too narrow, so the electrons' response may be several times too large.", "A direction in square brackets is a lattice vector's.", "The remaining notes are on the crystal's structure and ground state.", "r²SCAN puts Cu's and Ag's filled d levels too high, so such a compound's gap is typically 0.6 to 1.1 eV too narrow, and can close."], "caution": "Some of these results are doubtful; see the notes after them.", "values": {"powder_d_pm_per_V": null, "largest_d_with_pump_and_harmonic_polarised_alike_pm_per_V": null}, "structure": {"cell": {"a": 7.944, "b": 7.976, "c": 10.792}, "sites": [["Cu", "8b", 0.25, 0.25, 0], ["Cd", "4a", 0, 0, 0.228], ["Ge", "4a", 0, 0, 0.7329], ["Se", "8c", 0, 0.2324, 0.8714], ["S", "8d", 0.2248, 0, 0.6024]], "relaxed_in": "r²SCAN", "starting_structure": "a calculated one from the Open Quantum Materials Database"}, "ground_state": {"method": "r²SCAN", "program": "dft", "energy_above_hull_meV_per_atom": 16, "magnetic_order": "none"}, "notes_on_the_results": {"notes": ["This run failed a check, so its figures are only in these notes, as calculated, and aren't given as values. In r²SCAN the least direct gap is only 0.48 eV, under our limit of 0.7 eV, below which a response of third order depends strongly on the gap, and may not be converged.", "d = χ⁽²⁾/2 in pm/V, with x, y and z along a, b and c: d₃₂ = +178, d₃₁ = −92.0, d₃₃ = −19.3, and symmetry gives the rest.", "Kurtz and Perry's root mean square over orientations, as for a powder, is 121 pm/V. With the pump and its harmonic polarised alike, d reaches 202 pm/V, along [021].", "The electrons' refractive index at low frequency is 3.013 for light polarised along a, 3.090 along b and 3.191 along c. Miller's ratio, the powder's d over the cube of the mean susceptibility of 8.60, is 0.190 pm/V. The run bounds its own numerical error at 0.46 pm/V in an entry of d."]}, "run_times": {"this_property": ["r²SCAN DFPT Raman tensors and χ⁽²⁾ with their ground state (8 atoms, 4×4×4 k-mesh, 8×8×8 k-mesh for the density and further k-points of its own for the field's response): 10 min on 16 vCPUs (AMD EPYC)."]}}